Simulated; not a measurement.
{"formula": "BaZrO3", "space_group": "R-3c", "property": "dielectric response", "method": {"name": "r²SCAN perturbation theory, at 0 K", "program": "dft", "known_error": "In our tests against measurements, in r²SCAN, electronic permittivities under 5, in transition metals' compounds, were typically 10% off (4 crystals), and static ones over 40 were from 6 to 130% too high, the largest worst (8, mostly measured at room temperature)."}, "notes": ["The indices and the reflectance, at normal incidence, hold well below the gap and above the vibrations, and the polarisability is by Clausius and Mossotti's relation. A single permittivity is a mean over directions, and the single index and the reflectance follow from the mean electronic permittivity. The principal indices are listed lowest first, and the birefringence is their spread.", "Tensors have x along a and y in the plane of a and b, and a Born tensor is that of the atom at its site's listed position, with a row for each direction of the field.", "The listed frequencies are harmonic, at Γ and transverse, with each degenerate set given once. Stability away from Γ wasn't calculated.", "The remaining notes are on the crystal's structure and ground state.", "The gap in r²SCAN is typically 20 to 30% too narrow, by our tests."], "caution": "Some of these results are doubtful; see the notes after them.", "structure": {"cell": {"a": 5.947, "c": 14.564}, "sites": [["Ba", "6a", 0, 0, 0.25], ["Zr", "6b", 0, 0, 0], ["O", "18e", 0.4921, 0, 0.25]], "relaxed_in": "r²SCAN", "starting_structure": "a calculated one from the Open Quantum Materials Database"}, "values": {"static_permittivity": 53.3, "electronic_permittivity": 4.48, "ionic_permittivity": 48.8, "refractive_index": 2.12, "principal_refractive_indices": [2.117, 2.118, 2.118], "birefringence": 0.001, "reflectance_below_the_gap": 0.129, "electronic_polarisability_Å3_per_formula_unit": 9.54, "static_permittivity_tensor": [[53.0, 0, 0], [0, 53.0, 0], [0, 0, 53.9]], "electronic_permittivity_tensor": [[4.49, 0, 0], [0, 4.49, 0], [0, 0, 4.48]], "born_charges_e": [{"site": "Ba", "mean": 2.71}, {"site": "Zr", "mean": 6.01, "tensor": [[6.01, -0.03, 0], [0.03, 6.01, 0], [0, 0, 6.01]]}, {"site": "O", "mean": -2.91, "tensor": [[-2.0, 0, 0], [0, -3.82, -1.29], [0, -1.29, -2.91]]}], "infrared_active_frequencies_cm-1": [105, 106, 198, 198, 200, 303, 494, 494], "permittivity_that_each_adds": [9.39, 18.1, 6.42, 12.6, 0.3, 0.01, 0.66, 1.32], "other_optical_frequencies_cm-1": [4, 31, 101, 101, 202, 303, 367, 368, 532, 799], "highest_polar_longitudinal_frequency_cm-1": 691}, "measured": ["The measured highest infrared-active phonon that isn't an LO mode is 516 cm⁻¹, at room temperature, by infrared reflectivity, on a single crystal (Gim et al., arXiv:2206.14042, 2022).", "The measured static permittivity is 36, by dielectric measurements, on a polycrystal (Levin et al., Journal of Solid State Chemistry, 2003).", "A measured frequency includes anharmonicity, which a harmonic one leaves out, and a mode that the measurement doesn't see can lie higher.", "A static permittivity can change greatly with temperature where a phonon is soft.", "Measured on BaZrO3 (Pm-3m): electronic permittivity 4.", "Measured on BaZrO3 (cubic perovskite, Pm-3m): highest zone-centre phonon 520 cm⁻¹ (ceramic, IR spectroscopy).", "Measured on BaZrO3 (cubic perovskite, Pm-3m): highest zone-centre phonon 516 cm⁻¹ (single crystal, infrared reflectivity with Kramers-Kronig analysis).", "Measured on BaZrO3 (perovskite, Pm-3m): static permittivity 43 (298 K).", "Measured on BaZrO3 (Pm-3m): static permittivity 39.", "Measured on BaZrO3 (cubic perovskite, Pm-3m): static permittivity 36 (ceramic, 300 K, dielectric spectroscopy)."], "ground_state": {"method": "r²SCAN", "program": "dft", "energy_above_hull_meV_per_atom": 0, "magnetic_order": "none"}, "notes_on_the_results": {"notes": ["Of the 48.8 that the ions add to the mean permittivity, 18.1 comes from the vibration at 106 cm⁻¹ (kinetic energy 45% Ba, 43% O and 13% Zr), 12.6 from that at 198 cm⁻¹ (52% Zr and 42% O) and 9.39 from that at 105 cm⁻¹ (45% Ba, 43% O and 12% Zr). The polar vibrations' mean frequency, weighted by what each adds and taken over inverse squares, is 128 cm⁻¹.", "The lowest optical vibration's kinetic energy is 100% O, and the highest one's 100% O.", "The lowest frequency is too near zero to tell whether the crystal would distort, since for such a vibration a real one under 20 cm⁻¹ can't be told from an imaginary one.", "The structure's symmetry forbids piezoelectricity.", "The remaining notes are on the crystal's structure and ground state.", "The crystal's structure is within 0.1 Å of space group Pm-3m."]}, "run_times": {"this_property": ["r²SCAN DFPT Γ-point phonons, permittivity and Born charges with their ground state (10 atoms, 4×4×4 k-mesh, further k-points of its own for the field's response): 14 s on 16 vCPUs (AMD EPYC)."]}}